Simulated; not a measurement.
{"formula": "Bi3AsS3", "space_group": "P2_1/m", "property": "phonon spectrum", "method": {"name": "harmonic phonons by finite displacements in r²SCAN+rVV10", "program": "Our DFT code for the forces and phonopy 4.13 for the interpolation, with our own scripts for the force constants and sums", "known_error": "In our tests of r²SCAN, 11 of 136 crystals with a measured structure had an imaginary mode, and in 7 crystals whose lowest mode was at 20i to 73i cm⁻¹, VASP's lay within 9 cm⁻¹ of it."}, "notes": ["The force constants are from frozen waves at 10 distinct wavevectors, on a superlattice that is at least 16 Å across.", "The LO–TO splitting is from Born charges and ε∞ found by perturbation theory in our DFT code with r²SCAN.", "The zone's boundary is listed only where a wave doubles the cell.", "The dispersion's lines are in the reciprocal axes of the conventional cell, and run from Γ up to the wave that doubles the primitive cell. A point with * is interpolated, which is least sure for the lowest branches, and can make a real mode imaginary. At ζ = 0 the longitudinal modes have their shift for that direction.", "A negative frequency is an imaginary one.", "Wavevectors q are in the reciprocal axes of the conventional cell.", "The vibrations are calculated without spin–orbit coupling, which can shift them with such heavy atoms.", "The remaining notes are on the crystal's structure and ground state.", "Without spin–orbit coupling, the gap in r²SCAN+rVV10 of a compound of Pb, Bi or Po can be far wider than the real one, as it is in PbTe and Bi₂Te₃.", "With spin–orbit coupling a gap in r²SCAN+rVV10 is usually too narrow, so it needn't be nearer the real one than the gap without."], "caution": "Some of these results are doubtful; see the notes after them.", "structure": {"cell": {"a": 8.153, "b": 4.124, "c": 11.46, "beta": 100.09}, "sites": [["Bi", "2e", 0.093, 0.25, 0.3542], ["Bi", "2e", 0.6017, 0.25, 0.352], ["Bi", "2e", 0.7271, 0.25, 0.9003], ["As", "2e", 0.663, 0.25, 0.6447], ["S", "2e", 0.0447, 0.25, 0.1235], ["S", "2e", 0.1647, 0.25, 0.628], ["S", "2e", 0.5217, 0.25, 0.1249]], "relaxed_in": "r²SCAN+rVV10", "starting_structure": "a calculated one from the Alexandria database"}, "values": {"has_imaginary_modes": true, "most_imaginary_frequency_cm-1": -46, "most_imaginary_at": "Γ", "highest_frequency_cm-1": 310, "optical_frequencies_at_gamma_cm-1": [-46, -11, 27, 31, 33, 40, 45, 51, 53, 61, 66, 70, 72, 73, 76, 88, 100, 107, 110, 121, 124, 127, 133, 136, 141, 170, 183, 188, 195, 196, 198, 208, 213, 222, 228, 260, 269, 286, 305], "frequencies_at_zone_boundary_cm-1": {"q = (0, 0, 1/2)": [-42, -13, 16, 20, 21, 26, 32, 37, 42, 42, 45, 59, 60, 62, 66, 70, 72, 74, 95, 96, 110, 116, 123, 123, 126, 135, 141, 160, 173, 184, 189, 194, 197, 197, 210, 210, 222, 230, 260, 287, 296, 310], "q = (1/2, 0, 0)": [22, 26, 29, 31, 36, 44, 44, 45, 58, 59, 62, 63, 65, 67, 82, 90, 92, 95, 116, 117, 118, 130, 135, 139, 153, 155, 171, 171, 184, 187, 196, 196, 197, 200, 217, 220, 234, 240, 261, 267, 296, 297], "q = (1/2, 0, 1/2)": [27, 28, 29, 32, 41, 44, 45, 48, 57, 59, 61, 62, 66, 71, 83, 89, 89, 94, 111, 114, 119, 124, 134, 137, 153, 155, 170, 172, 183, 188, 196, 196, 198, 203, 216, 217, 230, 231, 269, 275, 294, 300], "q = (0, 1/2, 1/2)": [34, 34, 47, 47, 50, 50, 51, 51, 56, 56, 59, 59, 71, 71, 94, 94, 109, 109, 114, 114, 119, 119, 127, 127, 136, 136, 142, 142, 174, 174, 192, 192, 202, 202, 204, 204, 212, 212, 275, 275, 280, 280], "q = (1/2, 1/2, 0)": [35, 35, 45, 45, 47, 47, 53, 53, 63, 63, 72, 72, 80, 80, 93, 93, 98, 98, 112, 112, 130, 130, 146, 146, 161, 161, 167, 167, 170, 170, 179, 179, 187, 187, 194, 194, 212, 212, 274, 274, 278, 278], "q = (0, 1/2, 0)": [36, 36, 46, 46, 48, 48, 51, 51, 56, 56, 61, 61, 71, 71, 95, 95, 104, 104, 113, 113, 119, 119, 130, 130, 136, 136, 145, 145, 173, 173, 192, 192, 202, 202, 204, 204, 213, 213, 274, 274, 277, 277], "q = (1/2, 1/2, 1/2)": [36, 36, 44, 44, 52, 52, 54, 54, 56, 56, 72, 72, 83, 83, 92, 92, 95, 95, 106, 106, 133, 133, 152, 152, 161, 161, 167, 167, 169, 169, 178, 178, 187, 187, 195, 195, 211, 211, 273, 273, 282, 282]}, "dispersion_cm-1": {"(ζ, 0, 0)": {"ζ = 0": [-46, -11, 0, 0, 0, 27, 31, 33, 40, 45, 51, 61, 66, 70, 72, 73, 75, 77, 100, 107, 110, 121, 124, 125, 127, 136, 141, 153, 183, 188, 192, 195, 196, 198, 213, 222, 228, 233, 261, 269, 286, 305], "ζ = 1/4*": [13, 17, 25, 29, 35, 37, 39, 39, 47, 49, 64, 65, 66, 71, 82, 84, 95, 102, 103, 104, 120, 125, 127, 128, 133, 135, 147, 162, 188, 189, 191, 196, 197, 200, 214, 221, 230, 239, 261, 268, 290, 303], "ζ = 1/2": [22, 26, 29, 31, 36, 44, 44, 45, 58, 59, 62, 63, 65, 67, 82, 90, 92, 95, 116, 117, 118, 130, 135, 139, 153, 155, 171, 171, 184, 187, 196, 196, 197, 200, 217, 220, 234, 240, 261, 267, 296, 297]}, "(0, ζ, 0)": {"ζ = 0": [-11, 0, 0, 0, 27, 31, 33, 40, 40, 51, 53, 61, 66, 70, 70, 73, 76, 88, 100, 107, 110, 118, 124, 127, 133, 136, 141, 170, 174, 183, 189, 196, 198, 208, 213, 222, 227, 228, 260, 269, 286, 305], "ζ = 1/4*": [30, 31, 37, 42, 45, 47, 53, 54, 62, 65, 69, 70, 76, 77, 82, 90, 93, 94, 110, 125, 127, 133, 139, 145, 158, 160, 162, 164, 166, 172, 195, 196, 198, 200, 204, 207, 220, 222, 264, 271, 284, 293], "ζ = 1/2": [36, 36, 46, 46, 48, 48, 51, 51, 56, 56, 61, 61, 71, 71, 95, 95, 104, 104, 113, 113, 119, 119, 130, 130, 136, 136, 145, 145, 173, 173, 192, 192, 202, 202, 204, 204, 213, 213, 274, 274, 277, 277]}, "(0, 0, ζ)": {"ζ = 0": [-46, -11, 0, 0, 0, 27, 31, 33, 40, 45, 51, 53, 61, 66, 70, 72, 73, 78, 88, 100, 110, 115, 121, 124, 127, 136, 137, 161, 170, 183, 188, 195, 196, 198, 209, 213, 222, 231, 261, 286, 301, 305], "ζ = 1/4*": [-44, -12, 10, 12, 22, 25, 30, 32, 41, 44, 50, 55, 61, 65, 68, 70, 72, 77, 91, 99, 110, 115, 122, 124, 127, 134, 140, 161, 171, 184, 188, 194, 196, 198, 209, 212, 222, 231, 260, 287, 298, 309], "ζ = 1/2": [-42, -13, 16, 20, 21, 26, 32, 37, 42, 42, 45, 59, 60, 62, 66, 70, 72, 74, 95, 96, 110, 116, 123, 123, 126, 135, 141, 160, 173, 184, 189, 194, 197, 197, 210, 210, 222, 230, 260, 287, 296, 310]}}, "density_of_states": {"bin_width_cm-1": 20, "percent_of_modes": [1, 8, 14, 10, 9, 7, 10, 7, 5, 9, 9, 2, 0, 5, 4, 0], "percent_imaginary": 0.1}, "mean_frequency_cm-1": null, "zero_point_energy_meV_per_atom": null, "vibrational_entropy_J_per_K_mol_atoms": null, "isochoric_heat_capacity_J_per_K_mol_atoms": null}, "ground_state": {"method": "r²SCAN+rVV10", "program": "our DFT code", "energy_above_hull_meV_per_atom": 66, "magnetic_order": "none"}, "notes_on_the_results": {"notes": ["There are imaginary modes at 2 of the 10 wavevectors that were calculated. The lowest calculated mode is 46i cm⁻¹ at Γ. It has 35% of its kinetic energy on S, 35% on Bi and 30% on As, and moves the atoms mostly along b. S moves furthest. So the crystal would distort at 0 K, unless zero-point motion prevents it. Heat can make such a structure stable, which harmonic phonons can't show.", "The optical frequencies at Γ are without the shift of the longitudinal modes, which takes none above the highest.", "The sums over the modes don't count as values, since they need every mode to be real. With every imaginary mode taken as a real one of the same size, the sums over the zone give a mean frequency of 131 cm⁻¹, a zero-point energy of 24.4 meV per atom, and at 298 K an entropy of 41.8 and a heat capacity of 23.9 J/(K·mol of atoms). The lowest gap in the spectrum runs from 241 to 259 cm⁻¹.", "The remaining notes are on the crystal's structure and ground state.", "The crystal's relaxation moved far from the starting structure."]}, "run_times": {"this_property": ["Our DFT code, r²SCAN+rVV10 single point, 162 runs: from 14 s (14 atoms, 192 k-points) to 11 min (56 atoms, 48 k-points) on 16 vCPUs, summing to 4.7 h.", "Our DFT code, r²SCAN DFPT permittivity and Born charges with their ground state (14 atoms, 100 k-points, 384-point k-mesh for the density and further k-points of its own for the field's response): 3.4 min on 16 vCPUs (AMD EPYC).", "phonopy, phonon spectrum and thermal properties from given force constants (14 atoms): 3 s on 4 vCPUs (AMD EPYC).", "phonopy, phonon density of states from given force constants (14 atoms): 2 s on 4 vCPUs (AMD EPYC).", "phonopy, phonon dispersion from given force constants (14 atoms): 2 s on 4 vCPUs (AMD EPYC).", "Together these used 76 vCPU-hours."]}}